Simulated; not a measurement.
{"formula": "InP", "crystal": "InP", "space_group": "F-43m", "property": "how much a point defect lowers the lattice thermal conductivity", "of": {"defect": "Er on In's site", "site": "4a (0, 0, 0)", "charge": 0, "unpaired_electrons": 0, "guest's_distance_from_that_site_in_r²SCAN_Å": 0.01, "masses_amu": {"Er": 167.3, "In": 114.8}, "1e20_per_cm3_as_percent_of_the_atoms": 0.26}, "series": ["Defects on In's site in InP, at a charge of 0, as scatterers of heat", "Er on In's site in InP, at each charge, as a scatterer of heat", "Er on In's site in different crystals, at a charge of 0, as a scatterer of heat"], "method": {"programs": "VASP 6.6.1 for the forces, phono3py 4.13 for three-phonon scattering and the Boltzmann equation, FourPhonon 1.3 for four-phonon scattering, and our own scripts for the sum over the three lowest branches, isotope scattering (by Tamura's formula), relaxations, force constants and T-matrix", "steps": ["The defect's spin and starting structure were taken from a separate search of ours in VASP, among several structures. By that search's energies in r²SCAN+rVV10, set against HSE06's band edges, this is its stable charge for Fermi levels from 0 to 1.42 eV above the valence-band top, in a gap of 1.42 eV.", "It was relaxed in r²SCAN in supercells of 64 and 216 sites, and from r²SCAN's structure in HSE06 and in PBEsol in 64, each at that method's own lattice constants. Since one k-point can distort a defect in the small supercell, r²SCAN relaxed it there with 4 symmetric ones, and the force that one alone then leaves was taken out of the other two methods' relaxations. Its distances and stretching constants are given for the large supercell in r²SCAN, and for the small one in the other two.", "In each of those, force constants were calculated for the guest and its first neighbours, and for any far-moved or spin-bearing atoms and their neighbours, by moves of ±0.02 Å, with symmetry used for equivalent atoms. In r²SCAN's small supercell that was done for the nearest 17 atoms, out to about the second neighbours, and every method takes the outer ones' part from there. HSE06 and PBEsol take the change from the small supercell to the large one from r²SCAN. Further out, to about 12 Å, the change in the force constants comes from the defect's strain and the pure crystal's third-order constants.", "Each phonon's rate of scattering is the T-matrix's, which holds to all orders for one defect in an endless crystal (after Mingo and others, 2010). It's averaged over the defect's orientations, multiplied by the concentration, and added to the phonon's other rates. A rate that is given for a frequency is a weighted mean over the phonons within about 12% of it, each scaled to it as the fourth power (or within about 20% and as the square, for the pure crystal's). So near a sharp resonance it can be far from the rate at that very frequency. Mass and bonds interfere, so their separate parts don't add up to the whole. A resonance here is a frequency at which one scattering channel's phase shift rises through an odd multiple of π/2, where that channel scatters as strongly as it can. It may be sharp or very broad, and is counted only if the shift goes on by at least 0.1π before it falls back. The shifts are found with the crystal's spectrum smoothed over about 0.2% of its highest frequency, so a resonance that needs a sharper feature of that spectrum, such as a flat band's edge, isn't counted. In 200 tests on coarser grids of frequencies and wavevectors, 96% gave the same result within 3%. In the others the lowest resonance moved by up to 60%, or was found on only one grid.", "The pure crystal was relaxed in each method, at 0 K and with no thermal expansion. HSE06's was relaxed in r²SCAN with the hybrid's change in the forces and stress added, as found in a supercell of 64 atoms.", "Its harmonic force constants come from moving each atom by ±0.02 Å, in r²SCAN in a supercell of 216 atoms. HSE06's and PBEsol's are those, plus the method's own difference from r²SCAN in 64 atoms. Each supercell has one k-point, away from Γ, and a cutoff of 420 eV. The host's In has its d shell in the PAW core. The dipoles' long-range part has VASP's Born charges in PBEsol, and the electronic permittivity in r²SCAN from our DFT code. It's multiplied by 1.01 in HSE06 and 0.87 in PBEsol, as fitted to their distant force constants.", "Its third- and fourth-order constants were fitted to the forces in small, randomly shaken supercells, in r²SCAN and in PBEsol. HSE06 has no fit of its own. It takes r²SCAN's, with the third order multiplied by 1.04, the ratio of the two methods' cubic forces in one shaken supercell.", "The conductivity is the lattice's alone, with three-phonon, four-phonon and natural isotope scattering, and is a mean over directions unless one is named. Relaxation times were summed over a mesh of 29,791 wavevectors, except in the three lowest branches, which our own script summed over 6,000 distinct ones that crowd towards Γ. There the three- and four-phonon rates are interpolated, with the three-phonon ones near Γ calculated on meshes two and four times as fine. For longer waves than were calculated, both are taken to fall as the square of the frequency. What the full solution of the Boltzmann equation adds to the relaxation times' result was taken from a mesh of 9,261 wavevectors, and the tunnelling between branches was added."], "known_error": "This method missed our pass mark against measurements at 300 K. For 11 impurities that give few free carriers, r²SCAN's added thermal resistivity is typically off by a factor of 1.6, either way, where the mark was 1.5. The worst three are off by 2.5 to 3, and the conductivity itself typically by 22%. Of 21 pairs of their samples that differ clearly, 15 are in the right order. A twelfth impurity gave no result. The change in the force constants is cut off beyond the nearest atoms, in every method alike. Against r²SCAN's own forces for a frozen sound wave, on ten dopants, that put the bonds' part of the scattering off by about 10% in the middle of the acoustic band, and by a typical factor of 1.5 (2.7 at worst) at the lowest frequencies tested, either way. Against published calculations of 12 defects, r²SCAN's added resistivity is within 40% for nine. For three shallow dopants it's about two to four times smaller than theirs, which we haven't explained."}, "results": {"r²SCAN": {"mean_conductivity_at_300_K_W_per_m_K": {"pure": 63.4, "1e17 per cm³": 63.1, "1e18 per cm³": 60.1, "1e19 per cm³": 46.2, "1e20 per cm³": 26.2, "1e21 per cm³": 11.7}, "defects_per_cm3_that_lower_it_by": {"a tenth": 2.2e+18, "half": 5.1e+19}, "with_1e20_defects_per_cm3": {"fall_at_300_K_percent": 59, "added_thermal_resistivity_at_300_K_m_K_per_kW": 22, "conductivity_at_300_K_with_part_of_the_scattering_W_per_m_K": {"the change of mass alone": 39.3, "the change of the bonds alone": 29.9}, "other_conductivities_W_per_m_K": {"at 200 K": {"pure": 114, "with_defects": 37.1}, "at 400 K": {"pure": 41.8, "with_defects": 20.4}, "at 600 K": {"pure": 23.1, "with_defects": 13.9}, "with boundaries that limit free paths to 20 nm, at 300 K": {"pure": 5.05, "with_defects": 4.03}, "with boundaries that limit free paths to 100 nm, at 300 K": {"pure": 14.2, "with_defects": 8.86}, "with boundaries that limit free paths to 1000 nm, at 300 K": {"pure": 36.9, "with_defects": 16.4}}, "below_which_half_of_the_heat_is_carried_by_relaxation_times_at_300_K": {"frequency_THz": {"pure": 1.5}, "free_path_nm": {"pure": 620}}, "mean_scattering_rates_of_phonons_at_300_K_per_ns": {"0.5 THz": {"by_the_defects": 0.1, "by_their_mass_alone": 0.012, "by_their_bonds_alone": 0.085, "in_the_pure_crystal": 1.2}, "1 THz": {"by_the_defects": 2.9, "by_their_mass_alone": 0.32, "by_their_bonds_alone": 2.1, "in_the_pure_crystal": 5.0}, "1.5 THz": {"by_the_defects": 59, "by_their_mass_alone": 6.6, "by_their_bonds_alone": 26, "in_the_pure_crystal": 5.9}, "2 THz": {"by_the_defects": 43, "by_their_mass_alone": 16, "by_their_bonds_alone": 33, "in_the_pure_crystal": 20}}}, "lowest_resonance": "none up to 3.2 THz, below which over 90% of the pure crystal's heat is carried", "the_guest's_neighbours": [{"to": "4 P", "distance_Å": 2.66, "stretching_constant_eV_per_Å2": 6.4}], "In's_neighbours_in_the_pure_crystal": [{"to": "4 P", "distance_Å": 2.58, "stretching_constant_eV_per_Å2": 5.6}], "principal_stiffnesses_against_moving_that_atom_alone_eV_per_Å2": {"Er": [10.3, 10.3, 10.3], "In in the pure crystal": [9.1, 9.1, 9.1]}}, "HSE06": {"mean_conductivity_at_300_K_W_per_m_K": {"pure": 70.2, "1e17 per cm³": 69.7, "1e18 per cm³": 66.0, "1e19 per cm³": 49.9, "1e20 per cm³": 28.1, "1e21 per cm³": 12.2}, "defects_per_cm3_that_lower_it_by": {"a tenth": 1.9e+18, "half": 4.5e+19}, "with_1e20_defects_per_cm3": {"fall_at_300_K_percent": 60, "added_thermal_resistivity_at_300_K_m_K_per_kW": 21, "conductivity_at_300_K_with_part_of_the_scattering_W_per_m_K": {"the change of mass alone": 43.1, "the change of the bonds alone": 32.2}, "other_conductivities_W_per_m_K": {"at 200 K": {"pure": 124, "with_defects": 39.6}, "at 400 K": {"pure": 46.4, "with_defects": 21.9}, "at 600 K": {"pure": 26.5, "with_defects": 15.1}, "with boundaries that limit free paths to 20 nm, at 300 K": {"pure": 5.17, "with_defects": 4.08}, "with boundaries that limit free paths to 100 nm, at 300 K": {"pure": 14.8, "with_defects": 9.13}, "with boundaries that limit free paths to 1000 nm, at 300 K": {"pure": 39.8, "with_defects": 17.4}}, "below_which_half_of_the_heat_is_carried_by_relaxation_times_at_300_K": {"frequency_THz": {"pure": 1.6}, "free_path_nm": {"pure": 690}}, "mean_scattering_rates_of_phonons_at_300_K_per_ns": {"0.5 THz": {"by_the_defects": 0.096, "by_their_mass_alone": 0.01, "by_their_bonds_alone": 0.083, "in_the_pure_crystal": 1.1}, "1 THz": {"by_the_defects": 2.6, "by_their_mass_alone": 0.27, "by_their_bonds_alone": 1.9, "in_the_pure_crystal": 4.9}, "1.5 THz": {"by_the_defects": 56, "by_their_mass_alone": 4.6, "by_their_bonds_alone": 22, "in_the_pure_crystal": 4.6}, "2 THz": {"by_the_defects": 53, "by_their_mass_alone": 18, "by_their_bonds_alone": 40, "in_the_pure_crystal": 17}}}, "lowest_resonance": "none up to 3.5 THz, below which over 90% of the pure crystal's heat is carried", "the_guest's_neighbours": [{"to": "4 P", "distance_Å": 2.66, "stretching_constant_eV_per_Å2": 6.6}], "In's_neighbours_in_the_pure_crystal": [{"to": "4 P", "distance_Å": 2.56, "stretching_constant_eV_per_Å2": 5.8}], "principal_stiffnesses_against_moving_that_atom_alone_eV_per_Å2": {"Er": [10.4, 10.4, 10.4], "In in the pure crystal": [9.4, 9.4, 9.4]}}, "PBEsol": {"mean_conductivity_at_300_K_W_per_m_K": {"pure": 52.4, "1e17 per cm³": 52.1, "1e18 per cm³": 49.4, "1e19 per cm³": 37.5, "1e20 per cm³": 21.4, "1e21 per cm³": 9.83}, "defects_per_cm3_that_lower_it_by": {"a tenth": 1.9e+18, "half": 4.8e+19}, "with_1e20_defects_per_cm3": {"fall_at_300_K_percent": 59, "added_thermal_resistivity_at_300_K_m_K_per_kW": 28, "conductivity_at_300_K_with_part_of_the_scattering_W_per_m_K": {"the change of mass alone": 33.9, "the change of the bonds alone": 23.7}, "other_conductivities_W_per_m_K": {"at 200 K": {"pure": 97.6, "with_defects": 30.6}, "at 400 K": {"pure": 34.2, "with_defects": 16.6}, "at 600 K": {"pure": 18.5, "with_defects": 11.2}, "with boundaries that limit free paths to 20 nm, at 300 K": {"pure": 4.65, "with_defects": 3.62}, "with boundaries that limit free paths to 100 nm, at 300 K": {"pure": 12.4, "with_defects": 7.43}, "with boundaries that limit free paths to 1000 nm, at 300 K": {"pure": 30.6, "with_defects": 13.1}}, "below_which_half_of_the_heat_is_carried_by_relaxation_times_at_300_K": {"frequency_THz": {"pure": 1.4}, "free_path_nm": {"pure": 630}}, "mean_scattering_rates_of_phonons_at_300_K_per_ns": {"0.5 THz": {"by_the_defects": 0.16, "by_their_mass_alone": 0.014, "by_their_bonds_alone": 0.14, "in_the_pure_crystal": 1.5}, "1 THz": {"by_the_defects": 5.5, "by_their_mass_alone": 0.42, "by_their_bonds_alone": 4.1, "in_the_pure_crystal": 4.5}, "1.5 THz": {"by_the_defects": 89, "by_their_mass_alone": 11, "by_their_bonds_alone": 52, "in_the_pure_crystal": 9.6}, "2 THz": {"by_the_defects": 38, "by_their_mass_alone": 11, "by_their_bonds_alone": 33, "in_the_pure_crystal": 27}}}, "lowest_resonance": "none up to 2.9 THz, below which over 90% of the pure crystal's heat is carried", "the_guest's_neighbours": [{"to": "4 P", "distance_Å": 2.65, "stretching_constant_eV_per_Å2": 6.5}], "In's_neighbours_in_the_pure_crystal": [{"to": "4 P", "distance_Å": 2.57, "stretching_constant_eV_per_Å2": 5.6}], "principal_stiffnesses_against_moving_that_atom_alone_eV_per_Å2": {"Er": [10.1, 10.1, 10.1], "In in the pure crystal": [8.9, 8.9, 8.9]}}}, "agreement": "At 300 K, 1e20 of these defects per cm³ lower the mean conductivity by 59% in r²SCAN, 60% in HSE06 and 59% in PBEsol. So the methods roughly agree on the added resistivity, whose largest value is 1.30 times the smallest. Beside that of the In that it replaces, the guest's mean stiffness is 13% higher in r²SCAN, 11% higher in HSE06 and 13% higher in PBEsol. In every method the change of the bonds alone scatters more than that of mass. None of them has a resonance in the range that was searched.", "structure": {"host": {"cell_in_Å": {"r²SCAN": {"a": 5.947}, "HSE06": {"a": 5.922}, "PBEsol": {"a": 5.932}}, "sites_in_r²SCAN": [["In", "4a", 0.0, 0.0, 0.0], ["P", "4c", 0.25, 0.25, 0.25]], "starting_structure": "a measured one from the Crystallography Open Database"}, "the_guest's_place_in_r²SCAN_as_fractions_of_the_cell": [0.001, 0.001, 0.999], "nearby_atoms_in_r²SCAN_in_Å_from_the_guest_with_x_along_a_and_y_in_the_plane_of_a_and_b": [["Er", 0.0, 0.0, 0.0], ["P", 1.53, 1.53, 1.54], ["P", -1.54, -1.54, 1.54], ["P", -1.54, 1.53, -1.53], ["P", 1.53, -1.54, -1.53], ["In", 2.99, 2.99, 0.02], ["In", -0.01, 2.99, -2.99], ["In", 2.99, -0.01, -2.99], ["In", -3.0, -3.0, 0.01], ["In", -3.0, 0.0, -2.99], ["In", 2.99, 0.0, 3.0], ["In", -0.01, -3.0, 3.0], ["In", 2.99, -3.0, 0.0], ["In", 0.0, -3.0, -2.99], ["In", -3.0, 2.99, 0.0], ["In", -3.0, -0.01, 3.0], ["In", 0.0, 2.99, 3.0]]}, "notes": {"on all the methods": ["These values are for this defect alone, spread at random, with no clusters or precipitates. The higher concentrations may be far more than the crystal can dissolve.", "The 4f electrons of Er are held in the core, as many as Er³⁺ has.", "Spin–orbit coupling is left out.", "In r²SCAN, the added resistivity at 1e20 per cm³ changes by 1.8% without the finest mesh of wavevectors, by relaxation times, and by 0.77% if the second neighbours' own force constants come from the strain alone.", "The pure crystal's own force constants and scattering rates were calculated once beforehand, in 161 core-hours, which the runs below leave out."]}, "run_times": ["r²SCAN relaxation in VASP, 2 runs (64 to 216 atoms): 313 to 968 s each on 32 vCPUs (Intel Xeon).", "r²SCAN relaxation in VASP (64 atoms): 113 s on 16 vCPUs (AMD EPYC).", "r²SCAN force constants in VASP (64 atoms): 889 s on 16 vCPUs (AMD EPYC).", "the change in the force constants, and the supercell's stability, 4 runs: 2 s each on 4 vCPUs (AMD EPYC).", "r²SCAN force constants in VASP, 2 runs (216 atoms): 1,002 to 1,167 s each on 32 vCPUs (Intel Xeon).", "the T-matrix, and the Boltzmann equation in phono3py, 3 runs: 403 to 488 s each on 16 vCPUs (AMD EPYC).", "the scattering's phase shifts, for any resonances, 3 runs: 65 to 101 s each on 16 vCPUs (AMD EPYC).", "HSE06 relaxation in VASP (64 atoms): 496 s on 16 vCPUs (AMD EPYC).", "HSE06 force constants in VASP (64 atoms): 9,108 s on 16 vCPUs (Intel Xeon).", "PBEsol relaxation in VASP, 2 runs (64 atoms): 289 to 293 s each on 16 vCPUs (AMD EPYC).", "PBEsol force constants in VASP (64 atoms): 254 s on 16 vCPUs (AMD EPYC)."]}